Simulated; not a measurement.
{"title": "SnCl₂(g) + H* → SnHCl₂*, at a surface Ge atom on H-covered Ge(111)", "sort": "insertion in a surface bond", "process": "epitaxy on Ge from the vapour, or its doping, pretreatment or contamination", "equation": "SnCl₂(g) + H* → SnHCl₂*", "surface": "H-covered Ge(111): unreconstructed. Each dangling bond bears H. The site is a surface Ge atom. In the equation, * marks a group on the surface.", "molecules": ["tin dichloride"], "series": [{"series": "insertion in a surface bond, as the reaction changes (crystal: Ge; face: (111); cover of the other sites: H; at a surface Ge atom)", "what_changes": "the reaction", "here": "SnCl₂(g) + H* → SnHCl₂*"}, {"series": "insertion in a surface bond, as the crystal changes (reaction: SnCl₂(g) + H* → SnHCl₂*; face: (111); cover of the other sites: H)", "what_changes": "the crystal", "here": "Ge, at a surface Ge atom"}, {"series": "insertion in a surface bond, as the face changes (reaction: SnCl₂(g) + H* → SnHCl₂*; crystal: Ge; cover of the other sites: H; at a surface Ge atom)", "what_changes": "the face", "here": "(111)"}], "method": {"slab": "The slab has 8 atomic layers, and was built at the bulk's r²SCAN+rVV10 lattice constants. Its lowest two layers are held, as is the underside's ending of H. The top's reconstruction and cover were chosen, and weren't tested against others. For this record DFT relaxed all but the 27 held atoms of the slab's 90 (Ge₇₂H₁₈), in a periodic cell of 12.00 by 12.00 Å at 120° (1.25 nm²) that is 27.5 Å high.", "dft": "Plane-wave PAW DFT in our DFT code, with a cutoff of 510 eV (around which the plane waves fade out), a 2×2 mesh of k-points shifted from Γ by 0.5 and 0.5 of a step, Gaussian smearing of 0.02 eV and a dipole correction. Each gas is one molecule in a box, at the same cutoff. Structures were converged on r²SCAN+rVV10's own forces, to 0.03 eV/Å unless a doubt says otherwise, by our optimiser, in which a learned potential only chooses the next point. Each energy is then a single point with a search for lower electronic states, magnetic ones included. The values in HSE06-D3(BJ), rev-vdW-DF2 and RPBE are such single points on r²SCAN+rVV10's structures, and not those methods' own minima or saddles. RPBE has no dispersion term, so can put a state that dispersion binds, as it does a large adsorbed molecule, far too high.", "search": "Paths were searched with the potential PET-MAD (PET-MAD-S 1.6, learned from r²SCAN without spin), with D3(BJ) added. From 1 choice of reacting atoms it relaxed 112 poses with the bonds half made, tried to climb from 18 of them to saddles, and drove the bonds from 10 other starts, and found 25 paths, repeats included. 4 of the lowest paths were then tried in DFT. The record gives one that runs downhill from the gas if there is one, and otherwise the lowest, preferring those without side reactions. Each saddle has a negative curvature in DFT, and was followed down on both sides. A lower path, or another reaction altogether, may exist. Any barrier between the gas and the path's start wasn't searched for in DFT.", "clusters": "A value “on a cluster” is the slab's in HSE06-D3(BJ), plus the named method's less HSE06-D3(BJ)'s on H10Cl2Ge4Sn, which is cut from each structure around the reacting atoms, with H on its 9 cut bonds. A gas is its own cluster. Those runs are our DFT code's, all-electron and scalar-relativistic, with the functionals in x2c-TZVPPall with added diffuse functions, and with no counterpoise correction. CCSD(T) is on restricted Hartree–Fock orbitals, with a frozen core and frozen natural orbitals, in x2c-TZVPPall, and MP2 adds the step to x2c-QZVPPall with diffuse functions, without extrapolating. Whatever the cluster leaves out, such as most of a molecule's binding by dispersion, stays the hybrid's. As a test of the cut, the change from r²SCAN+rVV10 to HSE06-D3(BJ) in the barrier differs by 0.01 eV between cluster and slab, or 1% of that value.", "zero_point_terms": "They are harmonic, from the vibrations of 8 atoms at and around the reacting bonds, with all the others held. Each is for r²SCAN+rVV10's own states, and needn't suit a method whose value is between others.", "warnings": "The optimiser's points go through the program's interface for dynamics, which can warn of a trajectory's energy whenever the search jumps to an unrelated structure. A real change of electronic state at a given structure shows against its single point, and is then listed as a doubt."}, "known_errors": ["This sort of step hasn't been checked against measurements. Where 17 of our saddles' energies from the gas were set against experiments, mostly for small molecules on silicon and metals, r²SCAN+rVV10 was off by 0.38 eV on average (70% of their mean size), and too low in 16. On the same structures the error was 0.30 eV (55%) in rev-vdW-DF2, 0.28 eV (51%) in RPBE.", "In 94 random steps of this kind, a second search with two to four times the tries found a path more than 0.1 eV lower, or one with no barrier, in 6, where barriers averaged 1.0 eV. Six slower ones hadn't ended, and neither search can find a mechanism that wasn't among its routes.", "On our structures, mostly of non-metals, VASP's single points repeated 133 of r²SCAN+rVV10's barriers to 0.008 eV on average (1% of their mean size), and 159 reaction energies to 0.012 eV (1%). A finer k-mesh moved such values by under 0.01 eV on average (under 1%), and by 0.17 eV at most.", "Energies are electronic ones, extrapolated to no smearing, with no zero-point, thermal or entropy terms and no spin–orbit coupling. They hold for this slab and coverage, and the slab's size wasn't varied for this case."], "reacting_bonds": {"site_and_mechanism": "the Sn atom enters the Ge–H bond", "bonds_to_form": ["Sn91–Ge5", "Sn91–H89"], "bonds_to_break": ["Ge5–H89"]}, "outcome": "One saddle was found on the path.", "values": [{"quantity": "barrier", "definition": "The energy of the saddle less that of the path's start.", "eV": {"r²SCAN+rVV10": 1.31, "CCSD(T) on a cluster": 1.44, "HSE06-D3(BJ)": 1.36, "rev-vdW-DF2": 1.31, "RPBE": 1.42, "ωB97M-V on a cluster": 1.45}, "agreement": "The slab's 3 methods with dispersion span 0.05 eV, or 4% of r²SCAN+rVV10's value.", "zero_point_term_to_add_eV": {"r²SCAN+rVV10": -0.03}}, {"quantity": "saddle's energy from the gas", "definition": "The energy of the saddle less that of the reactants apart. It's negative where the saddle lies below the gas's level.", "eV": {"r²SCAN+rVV10": 0.76, "CCSD(T) on a cluster": 0.85, "HSE06-D3(BJ)": 0.63, "rev-vdW-DF2": 0.82, "RPBE": 1.46, "ωB97M-V on a cluster": 0.86}, "agreement": "The slab's 3 methods with dispersion agree on the sign, and span 0.19 eV, or 25% of r²SCAN+rVV10's value. RPBE, without dispersion, has the same sign as r²SCAN+rVV10.", "zero_point_term_to_add_eV": {"r²SCAN+rVV10": -0.04}}, {"quantity": "reverse barrier", "definition": "The energy of the saddle less that of the path's end.", "eV": {"r²SCAN+rVV10": 1.44, "CCSD(T) on a cluster": 1.58, "HSE06-D3(BJ)": 1.53, "rev-vdW-DF2": 1.24, "RPBE": 1.28, "ωB97M-V on a cluster": 1.62}, "agreement": "The slab's 3 methods with dispersion span 0.29 eV, or 20% of r²SCAN+rVV10's value.", "zero_point_term_to_add_eV": {"r²SCAN+rVV10": -0.05}}, {"quantity": "largest rise", "definition": "Each method's own largest rise from one state to a later one, between the reactants and the products, among the states that it calculated. In r²SCAN+rVV10 it's from the path's start to the saddle.", "eV": {"r²SCAN+rVV10": 1.31, "CCSD(T) on a cluster": 1.44, "HSE06-D3(BJ)": 1.36, "rev-vdW-DF2": 1.31, "RPBE": 1.46, "ωB97M-V on a cluster": 1.45}, "agreement": "The slab's 3 methods with dispersion span 0.05 eV, or 4% of r²SCAN+rVV10's value.", "zero_point_term_to_add_eV": {"r²SCAN+rVV10": -0.03}}, {"quantity": "adsorption energy", "definition": "The energy of the path's start less that of the reactants apart. It's negative where the gas binds, before it reacts. Only places near the reacting sites were searched.", "eV": {"r²SCAN+rVV10": -0.54, "CCSD(T) on a cluster": -0.59, "HSE06-D3(BJ)": -0.72, "rev-vdW-DF2": -0.49, "RPBE": 0.03, "ωB97M-V on a cluster": -0.59}, "agreement": "The slab's 3 methods with dispersion agree on the sign, and span 0.23 eV, or 43% of r²SCAN+rVV10's value.", "zero_point_term_to_add_eV": {"r²SCAN+rVV10": 0.0}}, {"quantity": "reaction energy", "definition": "The energy of the path's end less that of the reactants apart. It's negative where the step releases energy. The product is the minimum in which this path ends, and may not be the lowest.", "eV": {"r²SCAN+rVV10": -0.67, "CCSD(T) on a cluster": -0.73, "HSE06-D3(BJ)": -0.89, "rev-vdW-DF2": -0.42, "RPBE": 0.18, "ωB97M-V on a cluster": -0.76}, "agreement": "The slab's 3 methods with dispersion agree on the sign, and span 0.47 eV, or 70% of r²SCAN+rVV10's value. RPBE, without dispersion, has the opposite sign to r²SCAN+rVV10.", "zero_point_term_to_add_eV": {"r²SCAN+rVV10": 0.01}}], "rate_constants": {"about": "log₁₀ of rates in s⁻¹ over one saddle at one site, by harmonic transition-state theory. Each takes its method's energies, and r²SCAN+rVV10's quantum vibrations of the atoms that the zero-point terms cover, with those under 50 cm⁻¹ raised to that. The spread is that of the methods with dispersion. It isn't the whole error, since tunnelling, other paths, anharmonic motion and the other atoms' entropy are left out. None is given where a barrier is too low for the theory, or from a molecule that the method binds by under 3kT. They haven't been checked against measurements, and aren't rates of growth or etching.", "tables": [{"of": "From the gas over the saddle. It's for a free site and an ideal gas at 1 Torr, and holds while adsorbed molecules mostly desorb again. None is given where they would mostly fill the site.", "rates": [{"celsius": 300, "log10_per_second": {"r²SCAN+rVV10": -5.8, "CCSD(T) on a cluster": -6.6, "HSE06-D3(BJ)": -4.7, "rev-vdW-DF2": -6.3, "RPBE": -11.9, "ωB97M-V on a cluster": -6.7}, "spread_in_decades": 2.0}, {"celsius": 400, "log10_per_second": {"r²SCAN+rVV10": -4.7, "CCSD(T) on a cluster": -5.4, "HSE06-D3(BJ)": -3.8, "rev-vdW-DF2": -5.1, "RPBE": -9.9, "ωB97M-V on a cluster": -5.5}, "spread_in_decades": 1.7}, {"celsius": 500, "log10_per_second": {"r²SCAN+rVV10": -3.9, "CCSD(T) on a cluster": -4.5, "HSE06-D3(BJ)": -3.1, "rev-vdW-DF2": -4.3, "RPBE": -8.4, "ωB97M-V on a cluster": -4.5}, "spread_in_decades": 1.4}]}, {"of": "From the path's start over the saddle. The molecule can desorb instead, so this doesn't rank gases by how readily they react.", "rates": [{"celsius": 300, "log10_per_second": {"r²SCAN+rVV10": 1.1, "CCSD(T) on a cluster": -0.1, "HSE06-D3(BJ)": 0.6, "rev-vdW-DF2": 1.1, "RPBE": null, "ωB97M-V on a cluster": -0.1}, "spread_in_decades": 1.2}, {"celsius": 400, "log10_per_second": {"r²SCAN+rVV10": 2.8, "CCSD(T) on a cluster": 1.8, "HSE06-D3(BJ)": 2.4, "rev-vdW-DF2": 2.8, "RPBE": null, "ωB97M-V on a cluster": 1.7}, "spread_in_decades": 1.1}, {"celsius": 500, "log10_per_second": {"r²SCAN+rVV10": 4.0, "CCSD(T) on a cluster": 3.1, "HSE06-D3(BJ)": 3.7, "rev-vdW-DF2": 4.0, "RPBE": null, "ωB97M-V on a cluster": 3.1}, "spread_in_decades": 0.9}]}, {"of": "Backwards from the path's end over the saddle.", "rates": [{"celsius": 300, "log10_per_second": {"r²SCAN+rVV10": 0.4, "CCSD(T) on a cluster": -0.9, "HSE06-D3(BJ)": -0.4, "rev-vdW-DF2": 2.2, "RPBE": 1.8, "ωB97M-V on a cluster": -1.2}, "spread_in_decades": 3.4}, {"celsius": 400, "log10_per_second": {"r²SCAN+rVV10": 2.2, "CCSD(T) on a cluster": 1.1, "HSE06-D3(BJ)": 1.6, "rev-vdW-DF2": 3.7, "RPBE": 3.4, "ωB97M-V on a cluster": 0.9}, "spread_in_decades": 2.8}, {"celsius": 500, "log10_per_second": {"r²SCAN+rVV10": 3.6, "CCSD(T) on a cluster": 2.6, "HSE06-D3(BJ)": 3.0, "rev-vdW-DF2": 4.9, "RPBE": 4.6, "ωB97M-V on a cluster": 2.4}, "spread_in_decades": 2.5}]}]}, "states": {"about": "All of these are r²SCAN+rVV10's, unless a key names another method. An atom's number is its place in the cell, and a bonded neighbour is any atom within about 1.3 times the sum of the covalent radii, which at a saddle can be a mere contact. Energies count from the surface before the step, with any arriving gas far away. An imaginary wavenumber is from DFT's curvature along a direction that the optimiser's model gave, so its size is a lower limit. Stiff vibrations are the harmonic ones above 1300 cm⁻¹, of the atoms around the reacting bonds alone. Bader's charges are left out where their basins were doubtful, and on a slab with covalent bonds between like atoms, where their signs can mislead. Löwdin's are on another scale, and are too positive by the electrons that their orbitals miss, as their mean shows. A slab's gap and edges are those of the whole thin slab at its k-points, surface states and underside included, so they aren't the material's own. Those points omit Γ, so they can overstate even the slab's gap, and serve only to compare states. Where a molecule has no bound empty level, its LUMO is a state of its box. The dipole is the whole cell's, and is positive where its positive end is on top.", "in_order": [{"state": "the surface before the step", "is": "a minimum", "lengths_Å": {"Ge5–H89": 1.54}, "stiff_vibrations_per_cm": [2036], "bonded_neighbours_Å": {"Ge5": "H89 1.54, Ge18 2.44, Ge14 2.44, Ge17 2.44", "H89": "Ge5 1.54"}, "loewdin_charges_e": {"Ge5": 0.1, "H89": -0.02, "mean of all atoms": 0.03}, "gap_eV": {"r²SCAN+rVV10": 1.32, "HSE06-D3(BJ)": 1.65}, "band_edges_from_the_vacuum_eV": {"r²SCAN+rVV10": {"highest_filled": -4.62, "lowest_empty": -3.3}, "HSE06-D3(BJ)": {"highest_filled": -4.78, "lowest_empty": -3.13}}, "dipole_e_Å": 0.01}, {"state": "the arriving gas", "is": "a molecule of SnCl₂", "bonded_neighbours_Å": {"Sn91": "Cl92 2.37, Cl93 2.37"}, "loewdin_charges_e": {"Sn91": 0.79, "mean of all atoms": 0.04}, "homo_lumo_gap_eV": {"r²SCAN+rVV10": 3.53, "HSE06-D3(BJ)": 4.16}}, {"state": "the path's start", "is": "a minimum", "energy_eV": -0.54, "lengths_Å": {"Sn91–Ge5": 3.7, "Sn91–H89": 2.11, "Ge5–H89": 1.59}, "stiff_vibrations_per_cm": [1808], "bonded_neighbours_Å": {"Ge5": "H89 1.59, Ge14 2.43, Ge18 2.44, Ge17 2.44", "H89": "Ge5 1.59, Sn91 2.11", "Sn91": "H89 2.11, Cl92 2.40, Cl93 2.40"}, "loewdin_charges_e": {"Ge5": 0.17, "H89": -0.1, "Sn91": 0.72, "mean of all atoms": 0.03}, "gap_eV": {"r²SCAN+rVV10": 1.28, "HSE06-D3(BJ)": 1.63}, "dipole_e_Å": -0.28}, {"state": "the saddle", "is": "a saddle", "energy_eV": 0.76, "lengths_Å": {"Sn91–Ge5": 2.74, "Sn91–H89": 1.89, "Ge5–H89": 2.15}, "angles_deg": {"H89–Ge5–Sn91": 43, "Ge5–H89–Sn91": 85}, "imaginary_wavenumber_per_cm": 243, "stiff_vibrations_per_cm": [1350], "bonded_neighbours_Å": {"Ge5": "Ge18 2.44, Ge17 2.44, Ge14 2.47, Sn91 2.74", "H89": "Sn91 1.89", "Sn91": "H89 1.89, Cl92 2.38, Cl93 2.38, Ge5 2.74"}, "loewdin_charges_e": {"Ge5": 0.12, "H89": -0.13, "Sn91": 0.64, "mean of all atoms": 0.03}, "gap_eV": {"r²SCAN+rVV10": 0.82, "HSE06-D3(BJ)": 1.18}, "dipole_e_Å": -0.68}, {"state": "the path's end", "is": "a minimum", "energy_eV": -0.67, "lengths_Å": {"Sn91–Ge5": 2.62, "Sn91–H89": 1.71, "Ge5–H89": 3.84}, "stiff_vibrations_per_cm": [1894], "bonded_neighbours_Å": {"Ge5": "Ge18 2.45, Ge14 2.45, Ge17 2.45, Sn91 2.62", "H89": "Sn91 1.71", "Sn91": "H89 1.71, Cl93 2.35, Cl92 2.35, Ge5 2.62"}, "loewdin_charges_e": {"Ge5": -0.07, "H89": -0.08, "Sn91": 0.9, "mean of all atoms": 0.03}, "gap_eV": {"r²SCAN+rVV10": 1.31, "HSE06-D3(BJ)": 1.65}, "dipole_e_Å": -0.4}]}, "structures": {"about": "Positions in Å of the reacting groups and the atoms that hold them, with the vacuum along +z. The slab is periodic in its plane, so two bonded atoms may be printed a cell apart. The minima and saddles are r²SCAN+rVV10's.", "the path's start": "Ge5 2.01 5.75 17.98; Ge14 2.01 3.42 17.27; Ge17 -0.02 6.94 17.35; Ge18 4.04 6.94 17.35; H89 2.01 5.59 19.57; Sn91 2.02 5.50 21.68; Cl92 0.20 7.07 21.60; Cl93 3.82 7.08 21.60", "the saddle": "Ge5 2.01 5.84 17.96; Ge14 2.01 3.45 17.32; Ge17 -0.05 6.96 17.30; Ge18 4.07 6.96 17.30; H89 2.01 7.37 19.47; Sn91 2.02 5.94 20.69; Cl92 0.13 6.85 21.82; Cl93 3.90 6.85 21.82", "the path's end": "Ge5 2.01 5.78 18.05; Ge14 2.01 3.43 17.34; Ge17 -0.02 6.93 17.30; Ge18 4.03 6.93 17.30; H89 2.01 7.40 21.53; Sn91 2.01 5.92 20.66; Cl92 0.16 4.73 21.49; Cl93 3.87 4.73 21.49"}, "run_times": ["relaxations with the learned potential PET-MAD and D3(BJ) (90 atoms): 14 s on 8 vCPUs (Intel Xeon).", "search for the step's paths with the learned potential PET-MAD and D3(BJ) (93 atoms): 1,620 s on 16 vCPUs (AMD EPYC).", "r²SCAN+rVV10 relaxation in our DFT code, with the learned potential PET-MAD choosing the steps, 4 runs (90 to 93 atoms): 75 to 277 s each on 16 vCPUs (AMD EPYC, Intel Xeon).", "r²SCAN+rVV10 single point in our DFT code, with a search for lower electronic states, 7 runs (90 to 93 atoms): 195 to 515 s each on 16 vCPUs (AMD EPYC 9755, Intel Xeon, Intel Xeon 6975P-C, Intel Xeon Platinum 8488C).", "r²SCAN+rVV10 relaxation of a molecule in our DFT code, with the learned potential PET-MAD choosing the steps (3 atoms): 27 s on 8 vCPUs (AMD EPYC 9755).", "r²SCAN+rVV10 single point of a molecule in our DFT code, with a search for lower electronic states (3 atoms): 41 s on 8 vCPUs (Intel Xeon).", "r²SCAN+rVV10 search for saddles and their ends in our DFT code, with the learned potential PET-MAD choosing the steps (93 atoms): 3,170 s on 16 vCPUs (Intel Xeon).", "rev-vdW-DF2 single point of a molecule in our DFT code, with a search for lower electronic states (3 atoms): 28 s on 8 vCPUs (Intel Xeon).", "RPBE single point of a molecule in our DFT code, with a search for lower electronic states (3 atoms): 9 s on 8 vCPUs (Intel Xeon).", "HSE06-D3(BJ) single point of a molecule in our DFT code, with a search for lower electronic states (3 atoms): 26 s on 8 vCPUs (Intel Xeon).", "rev-vdW-DF2 single point in our DFT code, with a search for lower electronic states (90 atoms): 219 s on 16 vCPUs (AMD EPYC 9755).", "RPBE single point in our DFT code, with a search for lower electronic states (90 atoms): 116 s on 16 vCPUs (Intel Xeon).", "HSE06-D3(BJ) single point in our DFT code, with a search for lower electronic states (90 atoms): 2,383 s on 16 vCPUs (Intel Xeon).", "rev-vdW-DF2 single points on 3 structures in our DFT code, with a search for lower electronic states (93 atoms): 332 s on 16 vCPUs (AMD EPYC).", "RPBE single points on 3 structures in our DFT code, with a search for lower electronic states (93 atoms): 1,094 s on 16 vCPUs (Intel Xeon).", "HSE06-D3(BJ) single points on 3 structures in our DFT code, with a search for lower electronic states (93 atoms): 76 s on one H100.", "r²SCAN+rVV10 force constants by finite differences in our DFT code, 4 runs (90 to 93 atoms): 433 to 2,047 s each on 16 vCPUs (AMD EPYC, Intel Xeon).", "r²SCAN+rVV10 force constants by finite differences in our DFT code (3 atoms): 81 s on 8 vCPUs (Intel Xeon).", "single points of a molecule or a capped cluster in HSE06-D3(BJ), ωB97M-V, r²SCAN+rVV10, in a triple-zeta basis, in our DFT code, 5 runs (3 to 17 atoms): 7 to 33 s each on 8 vCPUs (AMD EPYC 9755, Intel Xeon).", "CCSD(T) of a molecule or a capped cluster in a triple-zeta basis, with MP2 in a quadruple-zeta one, in our DFT code (14 atoms): 59 s on 16 vCPUs (Intel Xeon 6975P-C).", "CCSD(T) of a molecule or a capped cluster in a triple-zeta basis, with MP2 in a quadruple-zeta one, in our DFT code (3 atoms): 12 s on 8 vCPUs (Intel Xeon).", "CCSD(T) of a molecule or a capped cluster in a triple-zeta basis, with MP2 in a quadruple-zeta one, in our DFT code, 3 runs (17 atoms): 48 to 278 s each on 32 vCPUs (AMD EPYC, Intel Xeon)."]}